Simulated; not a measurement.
{"formula": "Zr2VRu5B2", "space_group": "P4/mbm", "property": "Mössbauer parameters", "of": {"nucleus": "99Ru"}, "method": {"name": "r²SCAN", "program": "dft", "known_error": "In our tests its isomer shifts missed 11 measured ones by 0.06 mm/s on average, of a range of 1.9."}, "notes": ["The parameters are for atoms at rest. Velocities are for the γ ray of 89.4 keV. The coupling is eQVzz, for the excited level's tabulated quadrupole moment Q of +231 mb (Stone, IAEA, INDC(NDS)-0833, 2021). A site's number counts its element's sites in the structure's order.", "The isomer shift is against Ru metal, from the density at the nucleus by a straight line that is fitted to the measured shifts of 11 sites. Four of those are complex ions, which we calculated in salts of our own choice. We haven't compared this nucleus's calculated couplings with measured ones."], "structure": {"cell": {"a": 9.325, "c": 3.053}, "sites": [["Zr", "4g", 0.1758, 0.6758, 0], ["V", "2a", 0, 0, 0], ["Ru", "2c", 0, 0.5, 0.5], ["Ru", "8j", 0.0694, 0.2132, 0.5], ["B", "4g", 0.3769, 0.8769, 0]], "relaxed_in": "r²SCAN", "starting_structure": "a calculated one from the Alexandria database"}, "values": {"sites": {"Ru1": {"isomer_shift_mm_per_s": -0.1, "quadrupole_coupling_mm_per_s": -0.6, "Vzz_1e21_V_per_m2": -7.8, "asymmetry": 0.55, "Vzz_axis": "at right angles to c"}, "Ru2": {"isomer_shift_mm_per_s": -0.1, "quadrupole_coupling_mm_per_s": -0.21, "Vzz_1e21_V_per_m2": -2.77, "asymmetry": 0.22, "Vzz_axis": "at right angles to c"}}, "mean_isomer_shift_mm_per_s": -0.1}, "ground_state": {"method": "r²SCAN", "program": "dft", "energy_above_hull_meV_per_atom": 0, "magnetic_order": "none"}, "notes_on_the_results": {"notes": ["By Löwdin's projections, Ru1's d orbitals hold 7.26 electrons, and dxy + dx²−y² − (dxz + dyz)/2 − dz² is +0.14, with z along the axis of Vzz; Ru2's d orbitals hold 7.30 electrons, and dxy + dx²−y² − (dxz + dyz)/2 − dz² is 0.00, with z along the axis of Vzz. These counts move charge from anions to cations, so they compare only between sites with like neighbours, and to about 0.03 electron. A positive imbalance makes Vzz more positive, but uneven p orbitals, which aren't counted, often outweigh it."]}, "run_times": {"this_property": ["r²SCAN single point with electric field gradients, 2 runs (20 atoms): 17 s (324 k-points) and 20 s (700 k-points) on 16 vCPUs (Intel Xeon).", "r²SCAN single point (20 atoms, 324 k-points): 24 s on 16 vCPUs (Intel Xeon).", "Together these used 16 vCPU-minutes."]}}